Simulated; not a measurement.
{"formula": "YHO", "space_group": "F-43m", "property": "orbital make-up of the electronic states", "method": {"name": "r²SCAN, with Löwdin's projections of the states", "program": "our DFT code", "known_error": "In our tests on 61 crystals, our DFT code and VASP agreed within 0.05 eV on a centre and 1 point on a share nine times in ten, but another choice of orbitals often changes a share by 10 to 60% of itself, and typically moves a centre by 0.1 eV, or by 0.3 for an early metal's d and 0.7 for a metal's p."}, "notes": ["Our DFT code projects the states on free atoms' orbitals, made orthogonal by Löwdin's method, and our own script averages over energy, so counts and shares are approximate.", "A shell's centre is the mean energy of the middle 80% of its filled states, over all its element's atoms, and its marks are the means around their 10% and 90% points. Its count includes its share of the bonds, so a formally empty shell has one too.", "What a shell has below the lowest energy that is counted, as in the 2s bands of N, O and F, is left out, so its count can be short.", "Energies are from the valence-band top, and states are counted down to −12 eV. A shell may have gaps between its marks, so its centre is a mean and needn't be a level. Weight in a distant band can pull a mark far out, and the centre too.", "The shares of the highest filled and the lowest empty state are means over any states that are degenerate with them. Those within 0.3 eV can differ, since a flatter band nearby can outweigh that state.", "The rest of the states lies in shells that aren't named, such as most elements' outer s, or in no orbital, as between the atoms. Most metals' empty p shells aren't projected on, so their neighbours' counts and shares take in part of that weight.", "The d shell of Y is wide enough to take in part of the neighbours' states, so its weight in the filled states can be too high.", "The remaining notes are on the crystal's structure and ground state.", "The gap in r²SCAN is typically 20 to 30% too narrow, by our tests."], "values": {"filled_shells": {"Y 4d": {"electrons_per_atom": 1.4, "centre_eV": -2.44, "lower_mark_eV": -3.7, "upper_mark_eV": -0.9}, "O 2p": {"electrons_per_atom": 4.9, "centre_eV": -2.21, "lower_mark_eV": -3.4, "upper_mark_eV": -0.7}, "H 1s": {"electrons_per_atom": 1.3, "centre_eV": -1.79, "lower_mark_eV": -3.8, "upper_mark_eV": -0.2}}, "shares_within_0.3_eV_of_the_valence_band_top_percent": {"O 2p": 51, "H 1s": 36, "Y 4d": 8, "the rest": 5}, "shares_within_0.3_eV_of_the_conduction_band_bottom_percent": {"Y 4d": 81, "O 2p": 9, "H 1s": 1, "the rest": 9}, "shares_of_the_highest_filled_state_percent": {"O 2p": 52, "H 1s": 35, "Y 4d": 8, "the rest": 4}, "shares_of_the_lowest_empty_state_percent": {"Y 4d": 81, "O 2p": 5, "the rest": 14}}, "structure": {"cell": {"a": 5.277}, "sites": [["Y", "4a", 0, 0, 0], ["O", "4c", 0.25, 0.25, 0.25], ["H", "4d", 0.75, 0.75, 0.75]], "relaxed_in": "r²SCAN", "starting_structure": "a calculated one from the Open Quantum Materials Database"}, "ground_state": {"method": "r²SCAN", "program": "our DFT code", "energy_above_hull_meV_per_atom": 0, "magnetic_order": "none"}, "run_times": {"this_property": ["Our DFT code, r²SCAN single point with density of states (3 atoms, 8×8×8 k-mesh, 18×18×18 k-mesh for the density of states): 7 s on 4 vCPUs (Intel Xeon)."]}}